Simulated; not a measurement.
{"film": "amorphous InGaZnO₄", "defect": "one H in an oxygen vacancy", "method": "Plane-wave PAW DFT in VASP 6.6.1, with the potentials In_d, Ga_d_GW, Zn, O and H, at 450 eV, in a periodic amorphous cell of about 72 metal atoms, made self-consistent at the one k-point (¼, ¼, ¼). Each run begins with a rough one in PBEsol, which in a charged cell gives a BRMIX warning, as it starts from neutral atoms. Every run is a single point at a structure that r²SCAN relaxed in our DFT code, in a cell that a learned potential had quenched. A defect's structure is a minimum from a search about one site. It needn't be the lowest there, nor its charge the stable one. The cell has one defect for about 100 O, and a uniform background cancels any charge. Its O are matched to the perfect film's by the least movement, which also names any vacant site, and a distance from the defect is from the nearest of that site and its H. r²SCAN and LAK are meta-GGAs, and HSE06 is a screened hybrid. A shift is a core electron's binding energy, as XPS sees it, less its element's mean in the perfect cell. An initial-state shift has no hole, and is that of the depth of r²SCAN's 1s level, for the metals too. A shift with the hole comes from the cost in total energy of taking an electron from one atom's O 1s, In 3d, Ga 2p or Zn 2p shell and out of the cell, while the valence electrons relax, without spin, and the atoms and the other core electrons are held. That cost less the 1s level's depth is set against its mean over eight O, or two atoms of that metal, drawn at random from the perfect cell, and the difference is added to the initial-state shift. A defect's cell is aligned with the perfect one on the levels of the half of the atoms that lie furthest from the defect. The atoms described are any hydroxyl's O, the nearest metal to any H on metal and, where electrons are trapped, the nearby metal or pair of metals whose spheres gain most s electrons in r²SCAN. Beside an H, those must also match the metals that hold the electrons in our DFT code. If that leaves no O or no metal, the most changed one is added, which is that within 4 Å whose 1s level the defect moves most, up or down. In, Ga and Zn count as bonded to O within 2.65, 2.35 and 2.5 Å, and to H within 2.45, 2.2 and 2.25, and H to O within 1.3.", "film's_making": "The film is modelled by 8 cubic, periodic and stoichiometric cells of 168 atoms, with no surface and no hydrogen of their own. A learned potential cooled each from a melt, at 10 K/ps from 1,900 to 700 K, at no pressure. r²SCAN relaxed the cells to zero pressure, though a cube keeps a shear stress of about 1 GPa, and aged them: it put a vacancy (neutral, and +2) or a proton at each O, or a hydride beside each metal atom, relaxed, undid that and relaxed again, and kept any form that was over 0.04 eV lower with no O–O or metal–metal bond. A wider search can still find lower ones. A sputtered or ALD film isn't made so, and its structure may differ.", "known_errors": "An initial-state shift can have the wrong sign beside a defect: in our first 450 or so defects, r²SCAN's hole added 0.4 to 1.0 eV at a hydroxyl, and took 0.3 to 1.0 eV from a metal with trapped electrons, 0.2 ± 0.1 from a hydride's metal and 0.1 ± 0.2 from an O beside a vacancy. Beside a charged defect that was alone, with no free carriers, the shifts would be roughly 0.2 eV higher for each positive charge and lower for each negative one, which can be 100% of them, and that isn't added. The few drawn atoms leave the zero of the shifts with a hole unsure by about 0.04 eV, or 8% of a shift of 0.5 eV. In five defects' cells, a cutoff of 600 eV or four k-points moved r²SCAN's shifts by at most 0.01 eV, or 2% of their mean size. Between gases, such shifts were within about 5% of those of PySCF with all electrons, though each metal had only two or three gases. No larger cell was tried, and no second code has repeated a film.", "lab_check": "Against hydroxyls' measured O 1s shifts in eight crystalline hydroxides and oxyhydroxides, r²SCAN's were 14% (0.16 eV) off on average, mostly too small, which passes our bar of 25%. LAK's and HSE06's were 12% off. In amorphous InGaZnO₄, ZnGa₂O₄ and ZnAl₂O₄, seven separations of O 1s from a metal's line, less the same in that metal's own oxide, were 92% (0.23 eV) off in r²SCAN, which misses that bar, though the sources themselves scatter by 0.1 to 0.3 eV. The shifts of metal–metal bonds in GaSe and InSe had the right sign and were 33% too small, but are too few for a test. No shift at a vacancy or a hydride was checked.", "series": "XPS shifts: single H atoms in oxygen vacancies in amorphous InGaZnO₄", "cell": {"name": "cell 2, site 100", "atoms_with_no_defect": "In24 Ga24 Zn24 O96", "side_Å": 12.93, "film's_density_g/cm³": 5.84}, "charge": "+1", "hydrogen_is": "H on metal", "metals_about_the_vacant_site_in_the_perfect_film": "InGaZn", "atoms_within_4_Å_of_the_defect_or_described_below,_by_their_numbers_in_this_cell,_xyz_in_Å": "the vacant site: 0.72 -0.55 0.76; H 167: 0.00 0.00 0.00; In 1: -1.67 0.08 -0.59; O 139: 0.12 -2.06 1.67; In 7: -0.30 -0.01 2.30; O 91: 1.49 1.01 1.75; Ga 36: 2.46 0.84 0.23; Zn 69: 2.01 -2.30 1.80; O 136: -2.18 0.60 1.60; O 143: 2.88 -0.50 -1.01; O 164: -1.12 2.64 -0.32; O 123: 1.89 2.05 -1.06; O 155: -1.39 -0.33 -2.65; O 166: 0.18 -2.70 -1.36; O 116: -2.58 -1.79 0.08; In 3: -1.08 -3.34 0.16; In 23: 0.01 2.86 -2.05; O 118: 3.39 -1.70 2.87; O 120: -0.80 -1.07 4.09; Zn 59: -0.79 -2.21 -2.92; O 153: 2.78 -3.68 0.64; Zn 68: -0.08 -3.18 3.34; O 81: 4.24 0.81 0.96; In 18: 2.49 0.62 -2.79; O 159: 0.16 1.45 3.96; Ga 46: 1.93 2.12 3.28; O 140: -3.46 1.03 -1.38; Zn 60: -3.35 -1.00 1.75; O 117: 0.72 1.55 -3.51", "atoms": [{"line": "O 1s of atom 139", "is": "the most changed O within 4 Å", "neighbours_(and_how_many_O_each_metal_has)": "Zn at 1.91 Å (4 O), Zn at 2.01 Å (5 O), In at 2.18 Å (5 O), In at 2.32 Å (6 O)", "from_the_defect_Å": 1.87, "in_the_perfect_film": "Zn at 1.95 Å (4 O), Zn at 1.97 Å (4 O), In at 2.14 Å (6 O), In at 2.28 Å (6 O)", "moved_from_there_Å": 1.3, "initial-state_shift_in_r²SCAN_eV": 0.32, "of_which_the_change_from_the_perfect_film_eV": 0.78, "shift_with_the_hole_eV": {"r²SCAN": 0.21, "LAK": 0.22, "HSE06": 0.19}}, {"line": "In 3d of atom 1", "is": "the nearest metal to an H on metal", "neighbours": "O at 2.12, 2.17, 2.19, 2.31 and 2.63 Å; H at 1.78 Å; nearest metal Zn at 3.08 Å", "from_the_defect_Å": 1.78, "in_the_perfect_film": "O at 2.09, 2.10, 2.23, 2.24 and 2.25 Å; nearest metal Zn at 3.02 Å", "moved_from_there_Å": 0.11, "initial-state_shift_in_r²SCAN_eV": 0.13, "of_which_the_change_from_the_perfect_film_eV": -0.26, "shift_with_the_hole_eV": {"r²SCAN": -0.05, "LAK": -0.05, "HSE06": -0.08}}], "other_atoms_within_4_Å": {"columns": "the atom (and its neighbours), its distance from the defect in Å, its initial-state shift in r²SCAN, and the change in that from the perfect film, in eV", "rows": ["In 7 (5 O and 1 H, was 5 O) 1.92 0.53 0.06", "O 91 (InGa2, was In2Ga2) 2.00 0.51 0.36", "Ga 36 (4 O, was 5 O) 2.29 0.46 0.36", "Zn 69 (4 O) 2.41 0.35 0.50", "O 136 (In2GaZn) 2.77 0.38 -0.17", "O 143 (In2Ga) 2.79 0.34 0.47", "O 164 (In4) 2.89 0.06 -0.36", "O 123 (In3Ga) 2.98 0.24 0.23", "O 155 (InGaZn2) 3.01 -0.28 -0.19", "O 166 (In2Zn) 3.03 -0.25 0.30", "O 116 (In2Zn2, was In2Zn) 3.14 -0.23 0.23", "In 3 (6 O) 3.38 -0.02 0.18", "In 23 (5 O) 3.52 0.21 0.05", "O 118 (In2Zn) 3.59 -0.38 0.14", "O 120 (InGaZn2, was InGaZn) 3.70 0.16 -0.11", "Zn 59 (4 O) 3.75 -0.48 0.03", "O 153 (In2GaZn) 3.75 0.60 0.41", "Zn 68 (5 O, was 4 O) 3.76 0.35 -0.18", "O 81 (In2GaZn) 3.77 0.57 0.09", "In 18 (5 O) 3.79 0.21 0.18", "O 159 (InGa2Zn) 3.80 0.09 -0.09", "Ga 46 (5 O) 3.86 0.11 0.00", "O 140 (In2GaZn) 3.87 0.44 0.14", "Zn 60 (4 O) 3.91 0.03 0.01", "O 117 (In2GaZn) 3.91 0.60 0.01"]}, "initial-state_shifts_in_r²SCAN_of_the_cell's_95_O": {"mean_change_from_the_perfect_film_of_the_16_within_4_Å_eV": 0.14, "greatest_eV": {"here": 0.74, "at_the_same_sites_in_the_perfect_film": 0.64}, "number_over_+0.8_eV": {"here": 0, "at_the_same_sites_in_the_perfect_film": 0}}, "rough_addition_to_the_shifts_beside_the_defect_if_it_were_alone,_with_no_background_or_free_carriers,_as_a_point_charge_in_the_film's_calculated_static_permittivity_eV": 0.2, "mean_seconds_for_one_hole_on_16_vCPUs,_with_the_last_two_starting_from_r²SCAN's_orbitals": {"the start in PBEsol": 282, "r²SCAN": 422, "LAK": 512, "HSE06": 2688}, "run_times": ["r²SCAN ground state, with core levels and field gradients, in VASP, 2 runs (168 atoms): 833 to 1,333 s each on 16 vCPUs (AMD EPYC, Intel Xeon).", "single points with a core hole in r²SCAN, then LAK, then HSE06, in VASP, 2 runs (168 atoms): 3,628 to 4,186 s each on 16 vCPUs (AMD EPYC, Intel Xeon).", "LAK ground state, with core levels and field gradients, in VASP (168 atoms): 1,054 s on 16 vCPUs (Intel Xeon).", "HSE06 ground state, with core levels and field gradients, in VASP (168 atoms): 3,112 s on 16 vCPUs (Intel Xeon)."]}